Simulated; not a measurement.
{"formula": "CuRhAsO6", "space_group": "Cc", "property": "Bader charges", "method": {"name": "r²SCAN+U (U = 3 eV on Cu), with Bader's analysis of the density", "program": "our DFT code", "known_error": "In our tests on over 100 crystals, our DFT code's and VASP's mean charges of an element differed by 0.01 e in the median, and by about 0.3 e at most, in perchlorates, where our DFT code's match a calculation with all the electrons."}, "notes": ["Sites are numbered by element in the order of the structure's list, and are given only where an element's atoms differ by 0.05 e or more.", "A Bader charge is not an oxidation state: in a salt it's usually smaller, and in an alloy it also counts how the atoms share the space.", "Our own script averages the atoms' charges, and gives any maximum of the density on a bond between two like atoms of a non-metal or metalloid to those atoms.", "The remaining notes are on the crystal's structure and ground state.", "r²SCAN+U can choose the wrong magnetic order, or give one to a crystal that really has none.", "Where Cu is beyond divalent, the gap and the moments can be false: r²SCAN with a U gave both to LaCuO₃, whose films are paramagnetic metals (Wang et al., arXiv:2504.07369, 2025).", "With a U, an order of the d orbitals can distort a crystal far more than it really does."], "caution": "The crystal's structure or ground state is in some doubt; see the notes after the results.", "values": {"mean_charges_e": {"Cu": 1.36, "Rh": 1.78, "As": 2.84, "O": -0.99}, "charges_of_unlike_sites_e": {"O1": -0.93, "O2": -1.04, "O3": -1.02, "O4": -1.03, "O5": -1.03, "O6": -0.93}, "mean_basin_volumes_Å3": {"Cu": 9.3, "Rh": 10.3, "As": 5.9, "O": 11.2}}, "structure": {"cell": {"a": 5.064, "b": 8.394, "c": 8.772, "beta": 95.66}, "sites": [["Cu", "4a", 0, 0.0003, 0], ["Rh", "4a", 0.0012, 0.3373, 0.7512], ["As", "4a", 0.0008, 0.327, 0.2508], ["O", "4a", 0.123, 0.4898, 0.1359], ["O", "4a", 0.1496, 0.1769, 0.1342], ["O", "4a", 0.1766, 0.1716, 0.6367], ["O", "4a", 0.3227, 0.3263, 0.3667], ["O", "4a", 0.3495, 0.3229, 0.8684], ["O", "4a", 0.3768, 0.0111, 0.8656]], "relaxed_in": "r²SCAN+U (U = 3 eV on Cu)", "starting_structure": "a calculated one from the Alexandria database"}, "ground_state": {"method": "r²SCAN+U", "program": "our DFT code", "energy_above_hull_meV_per_atom": 106, "magnetic_order": "antiferromagnetic"}, "notes_on_the_results": {"notes": ["The remaining notes are on the crystal's structure and ground state.", "The crystal's structure is within 0.1 Å of space group C2/c.", "The crystal's relaxation began in space group P-31c with 18 atoms in the primitive cell, and didn't keep that symmetry.", "The crystal has moments on Rh, which has no U, and in our tests on such compounds so narrow a gap in r²SCAN+U was typically a seventh of HSE06's.", "The ground state leaves out spin–orbit coupling, which is strong on Rh, and can change or remove the moments, and with them the order and any gap."]}, "run_times": {"this_property": ["Our DFT code, r²SCAN+U single point with Bader charges (18 atoms, 216 k-points, spin-polarised): 92 s on 16 vCPUs (AMD EPYC)."]}}